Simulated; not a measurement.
{"formula": "MgZnAl", "space_group": "Imma", "property": "electric field gradients and quadrupole couplings", "method": {"name": "r²SCAN", "program": "dft", "known_error": "In our tests on 74 crystals, 83 quadrupole couplings of various elements lay typically 10% from the measured ones, and within 25% four times in five, though small ones can be far off."}, "notes": ["The gradients are for atoms at rest. Vzz is the tensor's principal value of largest size. A coupling is the size of eQVzz/h, for the isotope's tabulated quadrupole moment Q (Stone, IAEA, INDC(NDS)-0833, 2021)."], "caution": "Some of these results are doubtful; see the notes after them.", "structure": {"cell": {"a": 5.208, "b": 5.437, "c": 7.32}, "sites": [["Mg", "4e", 0, 0.25, 0.6228], ["Zn", "4c", 0.25, 0.25, 0.25], ["Al", "4a", 0, 0, 0]], "relaxed_in": "r²SCAN", "starting_structure": "a calculated one from the Alexandria database"}, "values": {"sites": {"Mg": {"Vzz_1e21_V_per_m2": 0.43, "asymmetry": 0.04, "isotope": "25Mg", "quadrupole_coupling_size_MHz": 2.07, "highest_NQR_line_MHz": 0.621}, "Zn": {"Vzz_1e21_V_per_m2": -1.2, "asymmetry": 0.43, "isotope": "67Zn", "quadrupole_coupling_size_MHz": 3.53, "highest_NQR_line_MHz": 1.02}, "Al": {"Vzz_1e21_V_per_m2": 0.16, "asymmetry": 0.39, "Vzz_axis": "at 80° to its shortest bond (to Zn)", "isotope": "27Al", "quadrupole_coupling_size_MHz": 0.574, "highest_NQR_line_MHz": 0.167}}}, "ground_state": {"method": "r²SCAN", "program": "dft", "energy_above_hull_meV_per_atom": 31, "magnetic_order": "none"}, "notes_on_the_results": {"notes": ["At Al, a coarser mesh of k-points changes the gradient by 11%.", "By Löwdin's projections, Al's p orbital along the axis of Vzz holds 1.05 electrons, and the two across it 1.09 each on average. These counts move charge from anions to cations, so they compare only between sites with like neighbours, and to about 0.03 electron. In our tests an imbalance of under 0.2 electron followed the gradient poorly.", "At Mg and Zn, a coarser mesh of k-points may change the gradient by up to a quarter, or by 0.04 × 10²¹ V/m² where it is small.", "The remaining notes are on the crystal's structure and ground state.", "Another structure of this formula, one built by analogy with a form of CaAuAl, in space group Pnma, lies 27 meV per atom below the crystal."]}, "run_times": {"this_property": ["r²SCAN single point with electric field gradients (6 atoms, 3,888 k-points): 21 s on 16 vCPUs (Intel Xeon).", "r²SCAN single point with electric field gradients (6 atoms, 12×12×12 k-mesh): 31 s on 4 vCPUs (Intel Xeon).", "r²SCAN single point (6 atoms, 10×10×10 k-mesh): 24 s on 4 vCPUs (Intel Xeon).", "Together these used 9.3 vCPU-minutes."]}}